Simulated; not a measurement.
{"formula": "Ga2TaSbO8", "space_group": "Cmmm", "property": "lattice thermal conductivity", "of": {"temperature_K": 300}, "method": {"name": "the phonons' Boltzmann equation with three-phonon, four-phonon and isotope scattering, and wave-like tunnelling between branches, on forces from r²SCAN", "program": "The DFT code, phono3py 4.13 and FourPhonon 1.3, with our own scripts for the force constants", "known_error": "In our test of r²SCAN near 300 K on 44 crystals that are bonded in three dimensions, it lay typically 13% above single crystals' measured values and 50% above polycrystals', and one in ten was off by a factor of 2."}, "notes": ["The conductivity is a mean over directions, for the perfect lattice as it is at 0 K, whether or not that survives to this temperature.", "The force constants were fitted to the forces in 118 randomly displaced supercells, with Born charges found by perturbation theory with r²SCAN.", "The strongest bonds set the cubic forces' share, which says little of a loosely held atom.", "The carriers' medians are weighted by the heat that each mode carries, and that of the free path needn't be the product of the other two. These medians follow whichever modes still carry the heat, so more scattering can raise them.", "Branches are counted from the lowest at each wavevector.", "The phonons' mesh has 686 wavevectors, and a listed mode's share of the heat is that of all its equivalent wavevectors together. The modes nearest Γ also stand for the longer waves that the mesh misses, so their shares, and those of the lowest frequencies, depend on the mesh.", "Tunnelling between branches is in the conductivity, and is left out of the shares of the heat and of the medians.", "The crystal is taken as perfectly ordered, and any mixing of its elements on one kind of site, as in a solid solution, would usually lower the conductivity, and greatly if their masses differ widely.", "Wavevectors q are in the reciprocal axes of the conventional cell.", "The values leave out spin–orbit coupling.", "The remaining notes are on the crystal's structure and ground state.", "The gap in r²SCAN is typically 20 to 30% too narrow, by our tests."], "structure": {"cell": {"a": 6.42, "b": 6.611, "c": 6.118}, "sites": [["Ga", "4k", 0, 0, 0.2489], ["Ta", "2b", 0.5, 0, 0], ["Sb", "2c", 0.5, 0, 0.5], ["O", "4g", 0.1947, 0, 0], ["O", "4h", 0.195, 0, 0.5], ["O", "8n", 0, 0.3047, 0.2494]], "relaxed_in": "r²SCAN", "starting_structure": "a calculated one from the Alexandria database"}, "values": {"conductivity_W_per_m_K": 14, "conductivity_by_axis_W_per_m_K": {"a": 15, "b": 10, "c": 18}, "isotopically_pure_conductivity_W_per_m_K": 14, "conductivity_in_100_nm_grains_W_per_m_K": 9.3, "conductivity_by_axis_within_one_100_nm_grain_W_per_m_K": {"a": 8.9, "b": 6.3, "c": 13}, "frequency_below_which_heat_is_carried_in_100_nm_grains_cm-1": {"50%": 122, "90%": 293}, "percent_of_heat_by_the_lowest_three_branches_in_100_nm_grains": 45, "lattice_thermal_diffusivity_mm2_per_s": 5.0, "isochoric_heat_capacity_MJ_per_m3_K": 2.82, "heat_carriers": {"median_free_path_nm": 31, "median_speed_km_per_s": 3.4, "median_lifetime_ps": 8.1, "percent_of_heat_capacity_that_carries_half_the_heat": 1.5}, "frequency_below_which_heat_is_carried_cm-1": {"50%": 91, "90%": 258}, "percent_of_heat_by_frequency_cm-1": {"0 to 50": 19, "50 to 100": 37, "100 to 150": 17, "150 to 200": 12, "200 to 250": 5, "250 to 300": 5, "300 to 350": 2, "over 350": 4}, "percent_of_heat_by_branch": {"1": 19, "2": 21, "3": 19, "4": 12, "5": 6, "6": 3, "7 to 36": 20}, "modes_that_carry_the_most_heat": [{"branch": 3, "at": "q = (0, 0, 1/7)", "equivalent_wavevectors": 2, "frequency_cm-1": 63, "speed_km_per_s": 7.9, "lifetime_ps": 40, "percent_of_heat": 3.3}, {"branch": 2, "at": "q = (0, 1/7, 0)", "equivalent_wavevectors": 2, "frequency_cm-1": 29, "speed_km_per_s": 3.9, "lifetime_ps": 170, "percent_of_heat": 3.1}, {"branch": 3, "at": "q = (1/7, 1/7, 0)", "equivalent_wavevectors": 4, "frequency_cm-1": 68, "speed_km_per_s": 7.6, "lifetime_ps": 25, "percent_of_heat": 3.1}, {"branch": 1, "at": "q = (0, 1/7, 0)", "equivalent_wavevectors": 2, "frequency_cm-1": 19, "speed_km_per_s": 2.6, "lifetime_ps": 290, "percent_of_heat": 2.4}, {"branch": 2, "at": "q = (1/7, 0, 1/7)", "equivalent_wavevectors": 4, "frequency_cm-1": 55, "speed_km_per_s": 4.9, "lifetime_ps": 45, "percent_of_heat": 2.3}, {"branch": 1, "at": "q = (1/7, 0, 0)", "equivalent_wavevectors": 2, "frequency_cm-1": 20, "speed_km_per_s": 2.6, "lifetime_ps": 270, "percent_of_heat": 2.2}, {"branch": 4, "at": "q = (1/7, 0, 1/7)", "equivalent_wavevectors": 4, "frequency_cm-1": 80, "speed_km_per_s": 7.1, "lifetime_ps": 20, "percent_of_heat": 2.1}, {"branch": 3, "at": "q = (1/7, 0, 0)", "equivalent_wavevectors": 2, "frequency_cm-1": 64, "speed_km_per_s": 8.3, "lifetime_ps": 24, "percent_of_heat": 2.0}], "heat_capacity_weighted_anharmonic_linewidth_percent_of_frequency": 1.8, "cubic_forces_at_classical_thermal_displacements_percent_of_harmonic": 13, "four_phonon_percent_of_heat_carrying_phonons_scattering": 8, "tunnelling_percent_of_conductivity": 4}, "ground_state": {"method": "r²SCAN", "program": "dft", "energy_above_hull_meV_per_atom": 43, "magnetic_order": "none"}, "notes_on_the_results": {"notes": ["The conductivity would be 8% higher without four-phonon scattering, and 1% higher in the relaxation-time approximation.", "Our own correction for the longest sound waves, which phono3py's mesh samples poorly, gives 12% of the conductivity.", "The grains' walls are taken to scatter every phonon. The conductivity in grains includes 0.54 W/(m K) of tunnelling, which was calculated again with the walls' scattering added to the modes' widths. The values by axis within one grain include tunnelling.", "Tunnelling isn't calculated again for the mean values without four-phonon scattering and with one isotope of each element, but is held at 0.54 W/(m K).", "By the fitted force constants, the lowest optical mode at Γ is 65 cm⁻¹, moving the atoms mostly along b, with 50% of its kinetic energy on Ta and 43% on Sb; and the lowest mode of the waves that double the cell, at the zone-boundary point q = (1, 0, 0), is 25 cm⁻¹, moving the atoms mostly along b, with 72% of its kinetic energy on Ta and 14% on Sb. Under 40 cm⁻¹ the fit can be off by tens of cm⁻¹, and can hide a weak instability. A mode can be low because its atoms are heavy, so these shares needn't show which atom is held most loosely.", "A separate calculation of its harmonic spectrum, by frozen waves, found no imaginary mode at its own wavevectors."]}, "run_times": {"this_property": ["Drawing of randomly displaced supercells: 2 s on 4 vCPUs (Intel Xeon).", "r²SCAN single point, 26 runs: from 6 s (60 atoms, 2×2×2 k-mesh) to 12 s (60 atoms, 12 k-points) on 16 vCPUs (AMD EPYC), summing to 3.9 min.", "r²SCAN single point, 96 runs: from 11 s (48 atoms, 4 k-points) to 27 s (60 atoms, 6 k-points) on 4 vCPUs (AMD EPYC), summing to 27 min.", "r²SCAN DFPT permittivity and Born charges with their ground state (12 atoms, 108 k-points, further k-points of its own for the field's response): 15 s on 16 vCPUs (AMD EPYC).", "phono3py and FourPhonon, phonon Boltzmann transport with three-phonon scattering and randomly sampled four-phonon processes, after a fit of force constants to given forces (12 atoms, 686 three-phonon q-points): 4.4 min on 16 vCPUs (AMD EPYC).", "Together these used 4.1 vCPU-hours."]}}